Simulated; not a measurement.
{"formula": "LaMn3Cr4O12", "space_group": "Im-3", "property": "magnetic ordering temperature, exchange couplings and magnons", "method": {"name": "r²SCAN+U (U = 1.7 eV on Mn and 1 eV on Cr) fit to collinear orders' energies, with a classical Monte Carlo", "program": "The DFT code and UppASD 6.0.2", "known_error": "On oxides and fluorides with a U it was mostly too low, and came within a quarter of the measured ordering temperature for 7 of 9 in our first test but only 1 of 11 in a second, where it gave 0.1 to 2 times the measured one, and it was far too high for a ferromagnetic iodide."}, "notes": ["These values belong to the calculated collinear order, which may well not be the real one, and another order would have others.", "The couplings are from the energies of collinear orders, with the relaxed crystal held. 23 runs were made, in cells of up to 40 atoms. The k-meshes have 27 to 64 points.", "The model leaves out anisotropy, which can hold a collinear order against a small gain.", "The Curie–Weiss temperature is much rougher than an ordering temperature, and can have the wrong sign where couplings compete.", "A coupling's neighbours are the number of such pairs that an atom of its first site has, on average.", "With a U the couplings and magnons may still be too strong. Classical spins order too low, which can hide that in the temperature.", "The remaining notes are on the crystal's structure and ground state.", "In our tests on oxides, the gap in r²SCAN with a U missed measured ones by 0.5 eV on average, and was about as often too wide as too narrow.", "r²SCAN+U can choose the wrong magnetic order, or give one to a crystal that really has none."], "caution": "Some of these results are doubtful; see the notes after them.", "values": {"neel_temperature_K": null, "mean_field_temperature_K": null, "curie_weiss_temperature_K": 93, "model_keeps_the_order": false, "magnon_bandwidth_meV": null, "mean_spins_with_what_they_induce_μB": {"Mn": 4.0, "Cr": 3.0}, "chief_couplings": [{"pair": "Mn–Cr", "distance_Å": 3.21, "neighbours": 8, "spins": "half opposed", "J_meV": 7.35}, {"pair": "Mn–Mn", "distance_Å": 3.7, "neighbours": 4, "spins": "opposed", "J_meV": -3.54}, {"pair": "Mn–Mn", "distance_Å": 5.24, "neighbours": 8, "spins": "parallel", "J_meV": -0.11}, {"pair": "Cr–Cr", "distance_Å": 3.7, "neighbours": 6, "spins": "opposed", "J_meV": -6.2}, {"pair": "Cr–Cr", "distance_Å": 5.24, "neighbours": 6, "spins": "parallel", "J_meV": -0.46}, {"pair": "Cr–Cr", "distance_Å": 6.42, "neighbours": 6, "spins": "opposed", "J_meV": -0.3}]}, "structure": {"cell": {"a": 7.409}, "sites": [["La", "2a", 0, 0, 0], ["Mn", "6b", 0, 0.5, 0.5], ["Cr", "8c", 0.25, 0.25, 0.25], ["O", "24g", 0, 0.1772, 0.3098]], "relaxed_in": "r²SCAN+U (U = 1.7 eV on Mn and 1 eV on Cr)", "starting_structure": "a calculated one from the Materials Project"}, "ground_state": {"method": "r²SCAN+U", "program": "dft", "energy_above_hull_meV_per_atom": 0, "magnetic_order": "antiferromagnetic"}, "notes_on_the_results": {"notes": ["They are fitted to E = −Σ J e·e over pairs of unit vectors, so a positive J favours parallel spins. There are 16 couplings, out to 7.4 Å, which take in those of longer bonds. Of the couplings, 10 are too small to tell from none, and taken as none. The fit misses the energies by 0.22 meV per spin, where those energies span 53 meV per spin.", "All of one atom's couplings add up to: Mn +13.3, Cr +36.2 meV. In such a sum each counts as positive where it favours this order. In the model, parallel spins lie 3.1 meV per spin above this order, with the structure held.", "Cooled in UppASD, the model ends in a spiral or canted state, 1.1 meV per spin below this order. That gain is 7.5% of the cooled state's energy. In that state the Mn–Cr pairs at 3.21 Å that are opposed in this order have a mean cosine of +0.57, and the Cr–Cr pairs at 3.70 Å that are opposed in this order have a mean cosine of −0.36.", "In a classical Monte Carlo (UppASD) the cooled state orders at 81 K, against 140 K in mean field. Since that state isn't the collinear order that was calculated, neither of its temperatures is given as a value.", "With the same couplings, quantum spins that all had one S would have mean-field and Curie–Weiss temperatures (S + 1)/S times as large as these classical ones. But the model's moments differ in size, and if the real spins do too, no such factor holds."]}, "run_times": {"this_property": ["r²SCAN+U single point, 7 runs (spin-polarised): from 13 s (20 atoms, 4×4×4 k-mesh) to 26 s (40 atoms, 3×3×3 k-mesh) on 4 vCPUs (AMD EPYC), summing to 2.4 min.", "r²SCAN+U single point, 16 runs (40 atoms, spin-polarised): from 18 s (3×3×3 k-mesh) to 58 s (30 k-points) on 16 vCPUs (AMD EPYC), summing to 9.4 min.", "UppASD, classical Heisenberg Monte Carlo temperature scan with the model's ground state (14 spins and 156 couplings per cell, supercells of some thousands of spins): 20 s on 16 vCPUs (Intel Xeon).", "Together these used 2.8 vCPU-hours."]}}